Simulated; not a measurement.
{"property": "binding energies and charge levels of a defect pair", "host": "wurtzite GaN", "formula": "GaN", "space_group": "P6_3mc", "defect": "Al on a site of Ga next to an interstitial Li", "symbol": "Al_Ga–Li_i", "method": "The defects' values and the gaps are calculated by DFT, and not measured. The main ones are the hybrid HSE06's, with r²SCAN's beside them where those were obtained. The program is the DFT code, a plane-wave PAW code, at 420 eV, with one mean-value k-point in each supercell. In every functional the cell is held at r²SCAN's lattice, and the host's sites and the distances between them are r²SCAN's. At each charge r²SCAN relaxed many starts in the small cell (sites, bonds made or broken, spins and random moves), and the best of those in the main cell. HSE06 then relaxed the best few at the charges that might be stable, with further starts where a carrier might settle on one atom. Charged cells have Kumagai and Oba's correction (Phys. Rev. B 89, 195205), by our own code, with the static permittivity. Band edges are the perfect crystal's in the same functional, a hybrid's from a coarse mesh plus r²SCAN's change to a fine one, and they aren't shifted to the measured gap. As a check of the size, r²SCAN's lowest structures were relaxed again in the large cell. There is no spin–orbit coupling, dispersion term or vibrational energy. Each run's spin is collinear and fixed. Open shells with no net spin were tried only on dangling bonds in a covalent crystal, or where some moments had turned over by themselves. Holes on separate anions were mostly tried only with parallel spins, so their net spin is undecided.", "known_error": "Against 60 measured levels of pairs, most of them in Si and none a deep one in an oxide, this method's HSE06 missed by 0.09 eV on average and by at most 0.42, so close levels or spins may be in the wrong order, and 14 of the 60 came out metastable or at or beyond a band's edge. Against 18 measured binding energies HSE06 missed by 0.21 eV on average and by at most 0.74, nearly always binding too strongly. Other functionals' values weren't checked against measurements. Levels in wide-gap oxides and nitrides are probably less sure, since they move with the share of exact exchange. The large cell moved about 95% of r²SCAN's levels and bindings by 0.09 eV or less, though it tends to move a layered host's further. Searching 61 defects again, with three times the random moves, found a lower state in HSE06 for 5 of them, by 0.2 to 0.5 eV, and at 7 of 183 stable charges.", "definitions": "The two parts are nearest neighbours of their kinds of site, and an interstitial lies beside its partner or on an atom beside it. A binding energy is the separate parts' energy less the pair's, so it's positive where they attract. At a fixed charge the parts share it in the cheapest way that their counted states allow, which may leave a hole (h⁺) or an electron (e⁻) to the crystal. At a given Fermi level each has its own stable charge, and electrons come and go at that level. A neutral defect is the lowest of its neutral state and its charged ones with their carriers given to the crystal, at the band's edge or self-trapped. Each charge has the lowest sites, shape and spin that were found for it, so a level may join states on unlike sites. Levels are thermodynamic. Stable charges, structures and unlabelled values are HSE06's. A level at or just beyond an edge is of a localised state, and may lie inside the real gap, above all where HSE06's is too narrow. Another functional's values are for the same charges, from its own valence band, and may lie outside its own gap. They're left out where no such state was obtained in it, or its lowest isn't counted. A state isn't counted if a carrier has over 30% of its weight spread on the far half of the atoms, so shallow, hydrogen-like levels are missing, and such a donor or acceptor shows as charged across the gap. Nor is one in which the host breaks down at an extreme charge, by joining its anions with more holes than the parts bring or by further atoms leaving their sites, though most that have a milder charge's shape do count, as do most pairs with v_O at +2. Such states weren't searched in full. A state's energy is its cell's less the perfect cell's, with its electrons exchanged at the valence band's top and no reservoir for its atoms. Its nearest atoms are in Å from its middle. An atom's moment is the spin in its share of the cell, which can be a neighbour's dangling bond's. A small v is a vacancy.", "notes_with_values_in_HSE06_unless_they_name_another_method": [], "band_gap_eV": {"HSE06": 3.2, "r2SCAN": 2.35}, "binding_energies": {"at_fixed_charge": [{"reaction": "Al_Ga(0) + Li_i(+1) → Al_Ga–Li_i(+1)", "binding_eV": {"HSE06": 0.0, "r2SCAN": 0.0, "r2SCAN_in_the_large_cell": 0.0}}], "by_fermi_level_in_HSE06": [{"fermi_level": "the valence band's top", "reaction": "Al_Ga(0) + Li_i(+1) → Al_Ga–Li_i(+1)", "binding_eV": {"HSE06": 0.0}}, {"fermi_level": "mid-gap", "reaction": "Al_Ga(0) + Li_i(+1) → Al_Ga–Li_i(+1)", "binding_eV": {"HSE06": 0.0}}, {"fermi_level": "the conduction band's bottom", "reaction": "Al_Ga(0) + Li_i(+1) → Al_Ga–Li_i(+1)", "binding_eV": {"HSE06": 0.0}}], "between_neutral_defects_in_HSE06": {"binding_eV": {"HSE06": 0.0}, "with_their_carriers_in_the_crystal": ["Al_Ga–Li_i(+1)", "Li_i(+1)"]}}, "stable_charges_in_HSE06": [1], "charge_transition_levels": [], "parts_alone": {"Al_Ga": {"stable_charges_in_HSE06": [0], "charge_transition_levels": []}, "Li_i": {"stable_charges_in_HSE06": [1], "charge_transition_levels": []}}, "states": [{"method": "HSE06", "charge": 1, "stable_for_fermi_levels_eV": [0.0, 3.2], "net_spin_μB": 0, "structure": "One Li lies between the sites, with 3 N at 1.94 to 1.96 Å and 6 Ga at 2.31 to 2.40 Å. One Al lies on a 4-fold site of Ga, with 4 N at 1.89 to 1.93 Å. Those two atoms are 3.89 Å apart.", "energy_eV": {"HSE06": 3037.685}, "of_which_Kumagai_Oba_correction_eV": 0.156, "nearest_atoms": ["Li -1.58 -0.91 -0.68", "Al 1.58 0.91 0.68", "N 1.58 2.70 0.07", "N 3.13 0.02 0.07", "N 1.58 0.91 2.59", "N 0.00 0.00 0.05", "N -1.59 -2.72 0.04", "N -3.14 -0.02 0.04", "Ga 0.09 0.05 -1.97", "Ga -3.26 0.05 -1.97", "Ga -1.59 -2.85 -1.97", "Ga 0.07 -1.87 0.75", "Ga -1.58 1.00 0.75", "Ga -3.25 -1.87 0.75", "N -1.59 0.90 -2.52", "N -0.01 -1.83 -2.52", "N -3.17 -1.83 -2.52"], "next_state_found": {"method": "HSE06", "higher_by_eV": {"HSE06": 0.04}, "net_spin_μB": 0, "structure": "One Al lies on a 4-fold site of Ga, with 4 N at 1.87 to 1.93 Å and 1 Li at 2.41 Å. One Li lies between the sites, with 3 N at 1.93 to 1.94 Å, 5 Ga at 2.30 to 2.39 Å and 1 Al at 2.41 Å. Those two atoms are 2.41 Å apart."}}], "search": {"charges_tried": [-1, 0, 1, 2, 3], "r2SCAN_relaxations_in_the_small_cell": 256, "r2SCAN_relaxations_in_the_main_cell": 12, "HSE06_relaxations": 2}, "host_crystal": {"lattice": "relaxed in r²SCAN", "primitive_cell_Å": ["3.1830 0.0000 0.0000", "-1.5915 2.7566 0.0000", "0.0000 0.0000 5.1833"], "atoms_Å": ["Ga 0.0000 1.8377 0.0001", "Ga 1.5915 0.9189 2.5917", "N 0.0000 1.8377 1.9530", "N 1.5915 0.9189 4.5447"], "static_permittivity_in_r2SCAN_xx_yy_zz": [9.6, 9.6, 10.6], "supercells": {"small": {"atoms": 72, "nearest_image_Å": 9.9}, "main": {"atoms": 156, "nearest_image_Å": 12.6, "matrix": [[3, -1, 1], [-2, -3, 2], [1, -2, -2]], "k_point": [0.23, 0.27, 0.25]}, "large": {"atoms": 312, "nearest_image_Å": 16.4}}}, "run_times": ["search of many r²SCAN relaxations, four at a time, in the small cell, 8 runs (72 to 73 atoms): 431 to 1,212 s each on 16 vCPUs (AMD EPYC).", "r²SCAN relaxation, in the main cell, 13 runs: 49 to 365 s each on 8 vCPUs (AMD EPYC, Intel Xeon).", "HSE06 band edges, in the primitive cell (4 atoms): 11 s on 32 vCPUs (AMD EPYC).", "r²SCAN band edges, in the primitive cell, 2 runs (4 atoms): 6 to 9 s each on 32 vCPUs (AMD EPYC).", "HSE06 relaxation, in the main cell, 3 runs: 6 to 7 s each on one H100.", "r²SCAN relaxation, in the large cell: 58 s on 32 vCPUs (AMD EPYC).", "r²SCAN relaxation, in the large cell: 5 s on one H100."]}